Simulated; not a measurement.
{"formula": "Hf4AgSi4", "space_group": "C2/m", "property": "electric field gradients and quadrupole couplings", "method": {"name": "r²SCAN", "program": "dft", "known_error": "In our tests on 74 crystals, 83 quadrupole couplings of various elements lay typically 10% from the measured ones, and within 25% four times in five, though small ones can be far off."}, "notes": ["The gradients are for atoms at rest. Vzz is the tensor's principal value of largest size. A coupling is the size of eQVzz/h, for the isotope's tabulated quadrupole moment Q (Stone, IAEA, INDC(NDS)-0833, 2021). A site's number counts its element's sites in the structure's order.", "Spin–orbit coupling is left out, which can move the gradients at and beside Hf. In our tests it moved some heavy elements' by next to nothing, and Bi's in Bi₂Se₃ by over half."], "caution": "Some of these results are doubtful; see the notes after them.", "structure": {"cell": {"a": 9.741, "b": 3.823, "c": 8.809, "beta": 110.93}, "sites": [["Hf", "4i", 0.1061, 0, 0.3837], ["Hf", "4i", 0.2467, 0, 0.8369], ["Ag", "2a", 0, 0, 0], ["Si", "4i", 0.3822, 0, 0.3889], ["Si", "4i", 0.4565, 0, 0.16]], "relaxed_in": "r²SCAN", "starting_structure": "a guess, made by putting other elements into another crystal's structure, and relaxing or resizing it with learned potentials"}, "values": {"sites": {"Hf1": {"Vzz_1e21_V_per_m2": -8.8, "asymmetry": 0.45, "Vzz_axis": "at 23° to its shortest bond (to Si)", "isotope": "177Hf", "quadrupole_coupling_size_MHz": 717, "highest_NQR_line_MHz": 150}, "Hf2": {"Vzz_1e21_V_per_m2": -4.4, "asymmetry": 0.24, "Vzz_axis": "at 64° to its shortest bond (to Si)", "isotope": "177Hf", "quadrupole_coupling_size_MHz": 358, "highest_NQR_line_MHz": 76.4}, "Ag": {"Vzz_1e21_V_per_m2": -4.17, "asymmetry": 0.24}, "Si1": {"Vzz_1e21_V_per_m2": -1.47, "asymmetry": 0.13}, "Si2": {"Vzz_1e21_V_per_m2": 3.83, "asymmetry": 0.33}}}, "ground_state": {"method": "r²SCAN", "program": "dft", "energy_above_hull_meV_per_atom": 73, "magnetic_order": "none"}, "notes_on_the_results": {"notes": ["At Ag, Si1 and Si2, a coarser mesh of k-points may change the gradient by up to a quarter, or by 0.04 × 10²¹ V/m² where it is small."]}, "run_times": {"this_property": ["r²SCAN single point with electric field gradients, 2 runs (9 atoms): 24 s (1,296 k-points) and 35 s (2,904 k-points) on 16 vCPUs (AMD EPYC)."]}}